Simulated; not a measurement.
{"formula": "Zr2GeAs", "space_group": "R-3m", "property": "plasma frequency and Fermi velocity", "method": {"name": "r²SCAN", "program": "The DFT code and BoltzTraP2 26.3.1", "known_error": "In our tests on 28 metals, its plasma frequencies missed the measured ones by 13% in the median and were mostly too high, most of all in the magnets Fe and FeSn, at 1.7 and 2.6 times the measured."}, "notes": ["BoltzTraP2 interpolated the bands from 663 irreducible k-points. The sums over the Fermi surface are at 300 K, without spin–orbit coupling. The plasma frequency is Drude's, unscreened. All electrons are taken to have one mean free path λ, which isn't calculated. Correlations that make electrons heavier are left out."], "structure": {"cell": {"a": 3.864, "c": 18.96}, "sites": [["Zr", "6c", 0, 0, 0.2511], ["Ge", "3a", 0, 0, 0], ["As", "3b", 0, 0, 0.5]], "relaxed_in": "r²SCAN", "starting_structure": "a calculated one from the Alexandria database"}, "values": {"plasma_frequency_eV": 4.89, "rms_fermi_velocity_1e5_m_per_s": 6.68, "resistivity_times_mean_free_path_1e-16_ohm_m2": 14.2, "lowest_plasma_frequency_eV": 4.88, "highest_plasma_frequency_eV": 4.9, "resistivity_times_mean_free_path_along_best_axis_1e-16_ohm_m2": 14.2, "resistivity_times_mean_free_path_along_worst_axis_1e-16_ohm_m2": 14.3}, "ground_state": {"method": "r²SCAN", "program": "dft", "energy_above_hull_meV_per_atom": 22, "magnetic_order": "none"}, "notes_on_the_results": {"notes": ["The plasma frequency is 4.90 eV in the ab plane and 4.88 along c, with a root mean square of 4.89. On their own k-mesh, these sums have 0.42 states per eV and atom at the Fermi level.", "The resistivity times λ is 14.2 × 10⁻¹⁶ Ω m² in the ab plane and 14.3 along c, with a harmonic mean of 14.2."]}, "run_times": {"this_property": ["r²SCAN single point with band energies, 5 runs (4 atoms, 500 k-points): from 7 s (bands at 98 k-points) to 18 s (bands at 663 k-points) on 4 vCPUs (AMD EPYC), summing to 58 s.", "BoltzTraP2, band interpolation and Boltzmann transport, 3 runs (4 atoms, 5 bands): from 11 s (98 irreducible k-points) to 12 s (663 irreducible k-points) on 4 vCPUs (AMD EPYC), summing to 34 s.", "Together these used 6.1 vCPU-minutes."]}}